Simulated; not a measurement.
{"formula": "Ba4MnSb3O12", "space_group": "Im-3m", "property": "electric field gradients and quadrupole couplings", "method": {"name": "r²SCAN+U (U = 1.7 eV on Mn)", "program": "dft", "known_error": "In our tests on 74 crystals, none a known magnet or with a U, 83 quadrupole couplings lay typically 10% from the measured ones, but small ones can be far off, and in four salts with nearly degenerate d orbitals Fe's Mössbauer splittings were mostly 1.6 to 3 times too large."}, "notes": ["The gradients are for atoms at rest. Vzz is the tensor's principal value of largest size. A coupling is the size of eQVzz/h, for the isotope's tabulated quadrupole moment Q (Stone, IAEA, INDC(NDS)-0833, 2021). A site's number counts its element's sites in the structure's order.", "Spin–orbit coupling is left out, which can move the gradients at and beside Sb. In our tests it moved some heavy elements' by next to nothing, and Bi's in Bi₂Se₃ by over half.", "The gradients are those of the magnetic state, whose order, uneven filling of the orbitals or slight distortion can give a site a gradient or an asymmetry that the structure's symmetry forbids. Where it makes a site's atoms differ, the largest is given. An NQR line leaves out the hyperfine field of that order, which would split it.", "The remaining notes are on the crystal's structure and ground state.", "A non-collinear magnetic order, of which none was calculated, may be lower.", "r²SCAN+U can choose the wrong magnetic order, or give one to a crystal that really has none."], "caution": "Some of these results are doubtful; see the notes after them.", "structure": {"cell": {"a": 8.305}, "sites": [["Ba", "8c", 0.25, 0.25, 0.25], ["Mn", "2a", 0, 0, 0], ["Sb", "6b", 0, 0.5, 0.5], ["O", "12d", 0.25, 0, 0.5], ["O", "12e", 0.2617, 0, 0]], "relaxed_in": "r²SCAN+U (U = 1.7 eV on Mn)", "starting_structure": "a calculated one from the Alexandria database"}, "values": {"sites": {"Ba": {"Vzz_1e21_V_per_m2": -2.06, "asymmetry": 0.0, "isotope": "137Ba", "quadrupole_coupling_size_MHz": 11.8, "highest_NQR_line_MHz": 5.88}, "Mn": {"Vzz_1e21_V_per_m2": null}, "Sb": {"Vzz_1e21_V_per_m2": -18.8, "asymmetry": 0.0, "Vzz_axis": "along ⟨100⟩ (towards a neighbouring O)", "isotope": "121Sb", "quadrupole_coupling_size_MHz": 247, "highest_NQR_line_MHz": 74.2}, "O1": {"Vzz_1e21_V_per_m2": 12.4, "asymmetry": 0.0, "isotope": "17O", "quadrupole_coupling_size_MHz": 7.68, "highest_NQR_line_MHz": 2.3}, "O2": {"Vzz_1e21_V_per_m2": 10.6, "asymmetry": 0.0, "isotope": "17O", "quadrupole_coupling_size_MHz": 6.59, "highest_NQR_line_MHz": 1.98}}}, "ground_state": {"method": "r²SCAN+U", "program": "dft", "energy_above_hull_meV_per_atom": 25, "magnetic_order": "antiferromagnetic"}, "notes_on_the_results": {"notes": ["In 10²¹ V/m², Vzz comes out as −0.04 (asymmetry 0.24) at Mn. That isn't given as a value, since it changes much with the k-points.", "Among the atoms of Sb, Vzz lies along 3 different directions.", "By Löwdin's projections, Sb's p orbital along the axis of Vzz holds 0.60 electrons, and the two across it 0.58 each on average. These counts move charge from anions to cations, so they compare only between sites with like neighbours, and to about 0.03 electron. In our tests an imbalance of under 0.2 electron followed the gradient poorly.", "At Ba, O1 and O2, a coarser mesh of k-points may change the gradient by up to a quarter, or by 0.04 × 10²¹ V/m² where it is small.", "The remaining notes are on the crystal's structure and ground state.", "The electrons with a U may settle in several states, and this is the lowest that a search found in this cell.", "The crystal comes out as a metal with its U, which suits insulators: a U favours moments, and an order of charges or orbitals that would open a gap can be missed."]}, "run_times": {"this_property": ["r²SCAN+U single point with electric field gradients, 2 runs (40 atoms, spin-polarised): 90 s (96 k-points) and 2.5 min (245 k-points) on 16 vCPUs (AMD EPYC).", "r²SCAN+U single point (40 atoms, 256 k-points, spin-polarised): 3.5 min on 16 vCPUs (AMD EPYC).", "Together these used 2.0 vCPU-hours."]}}